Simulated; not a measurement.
{"material": "Cr₃Ge on CdS(10-10)", "family": "metallic compounds on III–V and II–VI semiconductors", "design": {"semiconductor": "CdS", "face": "(10-10)", "contact": "Cr3Ge"}, "name": "Cr₃Ge on CdS(10-10)", "semiconductor": "CdS", "semiconductor_face": "(10-10)", "contact": "Cr3Ge", "contact_structure": "A15", "contact_space_group": "Pm-3n", "spin": "none, so any magnetic order is left out", "terminating_element": null, "segregated_element": null, "method": "Periodic cells of alternating semiconductor and contact, each with two interfaces and its own orientation of the contact, which takes the strain. The learned potential PET-MAD chose each cell's endings and arrangement. Our DFT code then relaxed all but the semiconductor's middle in r²SCAN (PAW, 480 eV). A barrier joins r²SCAN's Fermi level to the bulk's HSE06 band edges through the electrostatic potential in that middle, with spin–orbit coupling in the valence edge. It and the interface energy are means of the cell's two interfaces. The interface energy is against the bulk semiconductor and the strained contact, whose strain energy is the learned potential's, at the chemical potentials given, which are in the middle of any range that is left free, and against the pure element for any added atoms. That with no reservoir has each cell at the potentials that favour it least, of those that the two crystals allow. A relaxation has settled once its forces are under 0.12 eV/Å and the next step promises under 0.03 eV, or once they are under 0.35 eV/Å and two steps have gained under 0.03 eV.", "check_against_measurements": {"summary": "This method failed its comparison with measurements on such contacts. Against 47 published barriers of cleanly laid contacts on III–V crystals, nearly all pure metals and two on an antimony-covered face, it was 0.30 eV off (root mean square), and 0.19 eV too low on average. The difference between two contacts on one crystal was 0.22 eV off, which is worse than the 0.17 eV of predicting none, though the difference between two semiconductors under one metal did beat that. These compounds, the ordered alloys and interface energies are unchecked. So these values are this method's, and aren't known to be a real contact's.", "properties": {}}, "notes": ["with one cell, the barrier is that of the arrangement found, and another search could give a different one", "every interface is clean and at 0 K; the search lets the outer 3 to 4 Å of each crystal mix, which for a reactive metal can take up most or all of the contact, as that may be only 11 Å thick", "the search is short and can miss the lowest arrangement, and the barriers have no image lowering or band bending", "the k-mesh is shifted to leave out the zone's centre, so states at a band's very edge aren't sampled; a negative barrier means that the Fermi level lies in the band, and its size is rough", "VASP supplied the band edges' small steps from the k-mesh to the true extrema, and the spin–orbit shift", "the comparison with measurements above has no II–VI crystal; in a separate one, electron barriers on ZnS, ZnTe and CdTe were nearly 0.4 eV too low"], "caution": "Some of these results are doubtful; see the notes after them.", "electron_barrier_eV": 0.25, "hole_barrier_eV": 1.91, "hse06_band_gap_eV": 2.16, "interface_energy_J_per_m2": 1.41, "interface_energy_with_no_reservoir_J_per_m2": 1.73, "values_are": "means over the cells", "cells_without_a_result": 0, "barrier_standard_error_eV": 0.14, "barrier_standard_error_is": "from the 0.14 eV by which such a contact's cells usually scatter", "chemical_potentials_against_the_elements_eV": {"Cd": -0.81, "S": -0.81, "Cr": -0.07, "Ge": -0.22}, "cells": [{"contact_face": "(100)", "contact_strains_percent": [5.4, -2.7], "area_angstrom2": 84.8, "formula": "Cd46Cr70Ge24S50", "electron_barrier_eV": 0.25, "hole_barrier_eV": 1.91, "interface_energy_J_per_m2": 1.41, "rough_electron_barriers_at_the_semiconductors_upper_and_lower_faces_from_the_field_in_its_middle_eV": [0.19, 0.32], "k_mesh": [4, 2, 1], "largest_force_eV_per_angstrom": 0.037, "relaxation_settled": true, "thickest_mixed_layer_angstrom": 0.0, "contact_atoms": 94, "contact_atoms_over_3.6_angstrom_from_the_semiconductors": 62, "structure_from_the_learned_potential": {"lattice_angstrom": [[0.0, 6.778, 0.0], [-12.511, 0.0, 0.0], [6.016, -1.738, 42.601]], "species": ["Cr", "Cr", "Cr", "Cr", "Cr", "Cr", "Cr", "Cr", "Cr", "Cr", "Cr", "Cr", "Ge", "Ge", "Ge", "Ge", "Cr", "Cr", "Cd", "S", "S", "S", "S", "Cd", "S", "Cd", "S", "Cd", "Cd", "S", "S", "Cd", "S", "Cd", "S", "Cd", "Cd", "S", "Cd", "S", "S", "Cd", "Cd", "S", "Cd", "S", "Cd", "S", "Cd", "S", "Cd", "S", "Cd", "S", "Cd", "S", "Cd", "S", "Cd", "S", "Cd", "S", "Cd", "S", "Cd", "S", "Cd", "S", "Cd", "S", "Cd", "S", "Cd", "S", "Cd", "S", "Cd", "S", "Cd", "S", "Cd", "S", "Cd", "S", "Cd", "S", "Cd", "S", "Cd", "S", "Cd", "Cd", "S", "S", "S", "Cd", "S", "Cd", "S", "Cd", "Cd", "S", "Cd", "Cd", "S", "Cd", "S", "S", "Cd", "Cd", "S", "S", "S", "S", "Ge", "Ge", "Ge", "Ge", "Cr", "Cr", "Cr", "Cr", "Cr", "Cr", "Cr", "Cr", "Cr", "Cr", "Cr", "Cr", "Ge", "Ge", "Ge", "Cr", "Cr", "Cr", "Cr", "Cr", "Cr", "Cr", "Cr", "Ge", "Cr", "Cr", "Cr", "Cr", "Ge", "Ge", "Ge", "Ge", "Cr", "Cr", "Cr", "Cr", "Cr", "Cr", "Cr", "Cr", "Cr", "Cr", "Cr", "Cr", "Cr", "Cr", "Cr", "Cr", "Ge", "Ge", "Ge", "Ge", "Cr", "Cr", "Cr", "Cr", "Cr", "Cr", "Cr", "Cr", "Ge", "Ge", "Ge", "Ge", "Cr", "Cr", "Cr", "Cr", "Cr", "Cr", "Cr", "Cr"], "cartesian_positions_angstrom": [[-7.505, 0.5, -16.797], [-1.226, 0.547, -16.803], [-10.603, 3.921, -16.774], [-4.336, 3.901, -16.719], [-11.352, 6.604, -15.836], [-9.845, 1.228, -15.83], [-5.1, 6.615, -15.822], [-1.926, 3.143, -15.83], [-8.207, 3.125, -15.777], [-6.784, 4.7, -15.758], [-0.491, 4.729, -15.748], [-3.561, 1.259, -15.711], [-2.824, 5.57, -15.634], [-12.082, 2.28, -15.63], [-5.895, 2.259, -15.62], [-9.136, 5.502, -15.516], [-1.203, 0.525, -14.767], [-7.509, 0.517, -14.768], [-4.124, 3.661, -13.86], [-8.929, 1.96, -13.867], [-6.058, 5.864, -13.861], [-12.203, 5.928, -13.833], [-2.888, 1.285, -13.462], [-0.729, 3.287, -13.279], [-8.379, 4.284, -11.595], [-4.143, 6.746, -11.486], [-4.136, 4.191, -11.423], [-8.273, 6.746, -11.433], [-12.486, 6.485, -11.144], [-0.081, 3.947, -11.031], [-6.202, 0.921, -10.334], [-6.383, 3.511, -10.337], [-10.388, 0.795, -10.289], [-10.22, 3.367, -10.21], [-2.07, 0.68, -10.134], [-2.27, 3.202, -9.975], [-6.26, 0.023, -7.91], [-6.27, 4.24, -7.89], [-10.378, -0.013, -7.84], [-10.417, 4.207, -7.812], [-2.127, 4.166, -7.672], [-2.09, 6.713, -7.698], [-8.322, 3.409, -6.618], [-8.311, 0.843, -6.643], [-4.273, 3.367, -6.582], [-4.21, 0.817, -6.628], [-12.48, 3.354, -6.596], [-12.471, 0.802, -6.63], [-4.17, 0.003, -4.214], [-4.17, 4.226, -4.214], [-12.511, 0.003, -4.214], [-12.511, 4.226, -4.214], [-8.341, 0.003, -4.214], [-8.341, 4.226, -4.214], [-6.256, 3.392, -3.01], [-6.256, 0.837, -3.01], [-2.085, 3.392, -3.01], [-2.085, 0.837, -3.01], [-10.426, 3.392, -3.01], [-10.426, 0.837, -3.01], [-2.085, 0.003, -0.602], [-2.085, 4.226, -0.602], [-10.426, 0.003, -0.602], [-10.426, 4.226, -0.602], [-6.256, 0.003, -0.602], [-6.256, 4.226, -0.602], [-4.17, 3.392, 0.602], [-4.17, 0.837, 0.602], [-12.511, 3.392, 0.602], [-12.511, 0.837, 0.602], [-8.341, 3.392, 0.602], [-8.341, 0.837, 0.602], [-12.511, 0.003, 3.01], [-12.511, 4.226, 3.01], [-8.341, 0.003, 3.01], [-8.341, 4.226, 3.01], [-4.17, 0.003, 3.01], [-4.17, 4.226, 3.01], [-2.085, 3.392, 4.214], [-2.085, 0.837, 4.214], [-10.426, 3.392, 4.214], [-10.426, 0.837, 4.214], [-6.256, 3.392, 4.214], [-6.256, 0.837, 4.214], [-10.433, 0.002, 6.602], [-10.488, 4.222, 6.635], [-6.252, 0.007, 6.607], [-6.239, 4.222, 6.616], [-2.095, -0.007, 6.598], [-2.027, 4.214, 6.631], [-8.37, 3.375, 7.697], [-4.126, 3.35, 7.722], [-0.01, 0.823, 7.814], [-8.349, 0.829, 7.802], [-4.164, 0.8, 7.834], [-0.003, 3.379, 7.937], [-8.314, 4.256, 10.108], [-0.015, 6.723, 10.169], [-4.096, 4.169, 10.154], [-8.257, 0.036, 10.232], [-4.213, 6.731, 10.252], [-0.027, 4.148, 10.404], [-6.233, 3.085, 10.794], [-10.308, 3.356, 11.321], [-10.445, 0.81, 11.371], [-2.175, 3.157, 11.466], [-6.236, 0.757, 11.459], [-2.065, 0.635, 11.513], [-1.226, 6.341, 13.709], [-11.225, 1.277, 13.722], [-2.704, 4.069, 13.854], [-9.489, 3.758, 13.85], [-7.2, 6.265, 14.416], [-5.09, 1.495, 14.424], [-12.407, 3.864, 15.54], [-6.157, 3.878, 15.58], [-9.366, 0.498, 15.649], [-2.952, 0.48, 15.678], [-5.3, 6.333, 15.675], [-7.004, 1.421, 15.677], [-8.485, 2.913, 15.701], [-3.833, 4.831, 15.721], [-10.14, 4.798, 15.742], [-2.171, 2.948, 15.766], [-0.668, 1.443, 15.832], [-11.659, 6.283, 15.836], [-7.737, 5.585, 16.584], [-4.573, 2.172, 16.578], [-10.896, 2.199, 16.73], [-1.416, 5.532, 16.75], [-6.15, 0.489, 17.828], [-9.258, 3.886, 17.872], [-3.061, 3.85, 17.884], [-11.634, 4.715, 17.894], [-0.678, 3.022, 17.894], [-5.399, 4.73, 17.883], [-6.916, 3.008, 17.883], [-8.514, 1.361, 17.9], [-3.8, 6.379, 17.912], [-10.047, 6.396, 17.924], [-2.261, 1.345, 17.941], [-12.408, 0.485, 17.97], [-4.603, 2.166, 18.991], [-1.477, 5.544, 18.928], [-10.835, 2.193, 18.954], [-7.714, 5.577, 18.945], [-3.02, 0.463, 20.164], [-12.413, 3.873, 20.159], [-9.283, 0.494, 20.156], [-6.164, 3.877, 20.14], [-3.807, 4.746, 20.135], [-0.684, 1.367, 20.167], [-10.052, 4.745, 20.143], [-6.926, 1.354, 20.113], [-2.259, 2.996, 20.145], [-11.626, 6.374, 20.169], [-8.51, 2.998, 20.132], [-5.389, 6.39, 20.118], [-4.597, 2.171, 21.228], [-1.464, 5.552, 21.322], [-10.846, 2.182, 21.295], [-7.722, 5.568, 21.266], [-2.252, 1.364, 22.403], [-11.634, 4.745, 22.41], [-8.512, 1.363, 22.403], [-5.386, 4.753, 22.388], [-3.049, 3.846, 22.391], [-12.404, 0.499, 22.4], [-9.281, 3.86, 22.395], [-6.153, 0.506, 22.373], [-0.677, 2.993, 22.413], [-10.062, 6.376, 22.396], [-6.931, 2.991, 22.396], [-3.813, 6.376, 22.397], [-4.6, 2.171, 23.61], [-1.462, 5.551, 23.467], [-10.846, 2.178, 23.595], [-7.716, 5.573, 23.466], [-3.024, 0.48, 24.639], [-12.408, 3.852, 24.669], [-9.309, 0.462, 24.644], [-6.166, 3.873, 24.643], [-3.778, 4.718, 24.65], [-0.671, 1.325, 24.668], [-10.046, 4.729, 24.648], [-6.936, 1.328, 24.66], [-2.271, 3.027, 24.68], [-11.669, 6.395, 24.65], [-8.519, 3.013, 24.664], [-5.404, 6.4, 24.617]]}, "structure_relaxed_in_r2scan": {"lattice_angstrom": [[0.0, 6.778, 0.0], [-12.511, 0.0, 0.0], [5.972, -1.756, 42.638]], "species": ["Cr", "Cr", "Cr", "Cr", "Cr", "Cr", "Cr", "Cr", "Cr", "Cr", "Cr", "Cr", "Ge", "Ge", "Ge", "Ge", "Cr", "Cr", "Cd", "S", "S", "S", "S", "Cd", "S", "Cd", "S", "Cd", "Cd", "S", "S", "Cd", "S", "Cd", "S", "Cd", "Cd", "S", "Cd", "S", "S", "Cd", "Cd", "S", "Cd", "S", "Cd", "S", "Cd", "S", "Cd", "S", "Cd", "S", "Cd", "S", "Cd", "S", "Cd", "S", "Cd", "S", "Cd", "S", "Cd", "S", "Cd", "S", "Cd", "S", "Cd", "S", "Cd", "S", "Cd", "S", "Cd", "S", "Cd", "S", "Cd", "S", "Cd", "S", "Cd", "S", "Cd", "S", "Cd", "S", "Cd", "Cd", "S", "S", "S", "Cd", "S", "Cd", "S", "Cd", "Cd", "S", "Cd", "Cd", "S", "Cd", "S", "S", "Cd", "Cd", "S", "S", "S", "S", "Ge", "Ge", "Ge", "Ge", "Cr", "Cr", "Cr", "Cr", "Cr", "Cr", "Cr", "Cr", "Cr", "Cr", "Cr", "Cr", "Ge", "Ge", "Ge", "Cr", "Cr", "Cr", "Cr", "Cr", "Cr", "Cr", "Cr", "Ge", "Cr", "Cr", "Cr", "Cr", "Ge", "Ge", "Ge", "Ge", "Cr", "Cr", "Cr", "Cr", "Cr", "Cr", "Cr", "Cr", "Cr", "Cr", "Cr", "Cr", "Cr", "Cr", "Cr", "Cr", "Ge", "Ge", "Ge", "Ge", "Cr", "Cr", "Cr", "Cr", "Cr", "Cr", "Cr", "Cr", "Ge", "Ge", "Ge", "Ge", "Cr", "Cr", "Cr", "Cr", "Cr", "Cr", "Cr", "Cr"], "cartesian_positions_angstrom": [[-7.456, 0.515, -16.786], [-1.159, 0.582, -16.8], [-10.554, 3.942, -16.783], [-4.284, 3.917, -16.721], [-11.306, 6.655, -15.847], [-9.8, 1.219, -15.839], [-5.043, 6.66, -15.813], [-1.898, 3.199, -15.836], [-8.165, 3.16, -15.773], [-6.739, 4.689, -15.764], [-0.458, 4.727, -15.728], [-3.516, 1.281, -15.71], [-2.76, 5.62, -15.668], [-12.057, 2.293, -15.656], [-5.862, 2.271, -15.653], [-9.063, 5.545, -15.595], [-1.158, 0.557, -14.721], [-7.462, 0.542, -14.743], [-4.091, 3.712, -13.904], [-8.922, 1.978, -13.871], [-6.001, 5.885, -13.852], [-12.112, 5.931, -13.859], [-2.889, 1.3, -13.439], [-0.698, 3.217, -13.302], [-8.393, 4.284, -11.571], [-4.172, 6.748, -11.523], [-4.132, 4.195, -11.426], [-8.314, 6.746, -11.416], [-12.54, 6.562, -11.256], [-0.102, 4.009, -11.055], [-6.225, 0.919, -10.33], [-6.376, 3.502, -10.354], [-10.433, 0.815, -10.288], [-10.266, 3.381, -10.225], [-2.107, 0.694, -10.128], [-2.26, 3.221, -9.99], [-6.269, 0.017, -7.916], [-6.272, 4.237, -7.888], [-10.398, -0.014, -7.858], [-10.425, 4.211, -7.806], [-2.135, 4.177, -7.671], [-2.1, 6.718, -7.715], [-8.327, 3.402, -6.628], [-8.327, 0.839, -6.641], [-4.273, 3.364, -6.591], [-4.22, 0.818, -6.621], [-12.489, 3.352, -6.606], [-12.484, 0.804, -6.624], [-4.17, 0.003, -4.214], [-4.17, 4.226, -4.214], [-12.511, 0.003, -4.214], [-12.511, 4.226, -4.214], [-8.341, 0.003, -4.214], [-8.341, 4.226, -4.214], [-6.256, 3.392, -3.01], [-6.256, 0.837, -3.01], [-2.085, 3.392, -3.01], [-2.085, 0.837, -3.01], [-10.426, 3.392, -3.01], [-10.426, 0.837, -3.01], [-2.085, 0.003, -0.602], [-2.085, 4.226, -0.602], [-10.426, 0.003, -0.602], [-10.426, 4.226, -0.602], [-6.256, 0.003, -0.602], [-6.256, 4.226, -0.602], [-4.17, 3.392, 0.602], [-4.17, 0.837, 0.602], [-12.511, 3.392, 0.602], [-12.511, 0.837, 0.602], [-8.341, 3.392, 0.602], [-8.341, 0.837, 0.602], [-12.511, 0.003, 3.01], [-12.511, 4.226, 3.01], [-8.341, 0.003, 3.01], [-8.341, 4.226, 3.01], [-4.17, 0.003, 3.01], [-4.17, 4.226, 3.01], [-2.085, 3.392, 4.214], [-2.085, 0.837, 4.214], [-10.426, 3.392, 4.214], [-10.426, 0.837, 4.214], [-6.256, 3.392, 4.214], [-6.256, 0.837, 4.214], [-10.43, 0.001, 6.612], [-10.489, 4.225, 6.626], [-6.248, 0.012, 6.625], [-6.239, 4.23, 6.607], [-2.097, -0.009, 6.609], [-2.044, 4.216, 6.623], [-8.367, 3.386, 7.707], [-4.136, 3.356, 7.752], [-0.011, 0.827, 7.806], [-8.351, 0.843, 7.795], [-4.157, 0.81, 7.839], [-0.014, 3.379, 7.928], [-8.325, 4.282, 10.101], [-0.017, 6.745, 10.18], [-4.12, 4.186, 10.165], [-8.282, 0.062, 10.243], [-4.203, 6.744, 10.278], [-0.061, 4.171, 10.377], [-6.256, 3.132, 10.874], [-10.344, 3.383, 11.289], [-10.454, 0.829, 11.371], [-2.195, 3.162, 11.493], [-6.247, 0.778, 11.448], [-2.062, 0.65, 11.514], [-1.158, 6.348, 13.721], [-11.188, 1.361, 13.77], [-2.633, 4.147, 13.819], [-9.575, 3.704, 13.808], [-7.214, 6.283, 14.438], [-5.086, 1.46, 14.43], [-12.411, 3.871, 15.663], [-6.158, 3.874, 15.649], [-9.339, 0.509, 15.721], [-2.958, 0.459, 15.73], [-5.301, 6.31, 15.641], [-7.0, 1.445, 15.639], [-8.497, 2.893, 15.693], [-3.828, 4.848, 15.721], [-10.183, 4.871, 15.702], [-2.134, 2.89, 15.73], [-0.669, 1.448, 15.818], [-11.647, 6.289, 15.817], [-7.728, 5.565, 16.614], [-4.566, 2.193, 16.574], [-10.893, 2.187, 16.75], [-1.416, 5.552, 16.781], [-6.14, 0.497, 17.83], [-9.279, 3.885, 17.84], [-3.043, 3.846, 17.86], [-11.628, 4.721, 17.964], [-0.686, 3.028, 17.963], [-5.375, 4.729, 17.915], [-6.938, 3.014, 17.914], [-8.511, 1.357, 17.943], [-3.791, 6.381, 17.946], [-10.06, 6.392, 17.964], [-2.242, 1.345, 17.973], [-12.402, 0.491, 17.977], [-4.588, 2.171, 18.984], [-1.474, 5.533, 18.96], [-10.826, 2.206, 18.985], [-7.715, 5.57, 18.937], [-3.026, 0.476, 20.176], [-12.404, 3.87, 20.198], [-9.277, 0.486, 20.171], [-6.152, 3.876, 20.147], [-3.782, 4.732, 20.137], [-0.669, 1.336, 20.195], [-10.03, 4.719, 20.153], [-6.913, 1.326, 20.132], [-2.262, 3.026, 20.157], [-11.639, 6.398, 20.194], [-8.514, 3.027, 20.137], [-5.405, 6.415, 20.134], [-4.595, 2.178, 21.252], [-1.457, 5.572, 21.345], [-10.841, 2.173, 21.31], [-7.716, 5.561, 21.287], [-2.259, 1.352, 22.413], [-11.634, 4.73, 22.441], [-8.508, 1.348, 22.412], [-5.388, 4.739, 22.4], [-3.049, 3.848, 22.402], [-12.394, 0.503, 22.438], [-9.284, 3.854, 22.417], [-6.147, 0.509, 22.394], [-0.672, 3.009, 22.438], [-10.048, 6.386, 22.402], [-6.922, 3.01, 22.403], [-3.805, 6.393, 22.407], [-4.597, 2.178, 23.611], [-1.46, 5.552, 23.487], [-10.843, 2.178, 23.616], [-7.711, 5.567, 23.487], [-3.032, 0.494, 24.666], [-12.391, 3.846, 24.705], [-9.314, 0.459, 24.666], [-6.15, 3.862, 24.672], [-3.77, 4.735, 24.645], [-0.685, 1.327, 24.685], [-10.032, 4.736, 24.664], [-6.947, 1.314, 24.664], [-2.247, 3.046, 24.666], [-11.677, 6.389, 24.67], [-8.501, 3.017, 24.677], [-5.409, 6.399, 24.619]]}}], "notes_on_the_results": {"notes": ["in cell 1 the two interfaces together are rich in the semiconductor's anions, as the search could choose among a face's endings and add atoms; a real contact with fewer to draw on could have another barrier", "the search could add or remove atoms at the chemical potentials given, as if from a reservoir, and the interface energy includes what that gained; had the two crystals been their only source, with pure elements left over, the same cells would give 1.73 J/m², or less if those elements reacted in turn", "the calculated gap is 0.2 to 0.4 eV narrower than the measured one"]}, "run_times": ["structure search with the learned potential PET-MAD (190 atoms): 916 s on 16 vCPUs (Intel Xeon).", "r²SCAN relaxation in our DFT code (190 atoms): 886 s on 16 vCPUs (Intel Xeon).", "r²SCAN single point in our DFT code (190 atoms): 364 s on 60 vCPUs (AMD EPYC)."]}